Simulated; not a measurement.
{"formula": "Sn2As2Te5", "space_group": "P-3m1", "property": "phonon spectrum", "method": {"name": "harmonic phonons by finite displacements in r²SCAN+rVV10", "program": "Our DFT code for the forces and phonopy 4.13 for the interpolation, with our own scripts for the force constants and sums", "known_error": "In our tests of r²SCAN, 11 of 136 crystals with a measured structure had an imaginary mode, and in 7 crystals whose lowest mode was at 20i to 73i cm⁻¹, VASP's lay within 9 cm⁻¹ of it."}, "notes": ["The force constants are from frozen waves at 4 distinct wavevectors, on a superlattice that is at least 8 Å across.", "The band gap in r²SCAN+rVV10 is too small for Born charges, so the LO–TO splitting is left out near Γ, and the top of each band of modes may be too low. So may the highest frequency, and any gap between the bands may be too wide or not be real.", "The zone's boundary is listed only where a wave doubles the cell.", "The dispersion's lines are in the reciprocal axes of the conventional cell, and run from Γ up to the wave that doubles the primitive cell. A point with * is interpolated, which is least sure for the lowest branches, and can make a real mode imaginary. On a superlattice under 10 Å across, a low mode with * can be off by half or more, as one was in our test of HfVGe. Without the LO–TO splitting, its longitudinal modes may be too low at ζ = 0, and any interpolated point is less sure.", "A negative frequency is an imaginary one.", "The values leave out spin–orbit coupling.", "The remaining notes are on the crystal's structure and ground state.", "With spin–orbit coupling a gap in r²SCAN+rVV10 is usually too narrow, so it needn't be nearer the real one than the gap without."], "caution": "Some of these results are doubtful; see the notes after them.", "values": {"has_imaginary_modes": true, "most_imaginary_frequency_cm-1": -55, "most_imaginary_at": "Γ", "highest_frequency_cm-1": 179, "optical_frequencies_at_gamma_cm-1": [-55, -55, 23, 23, 45, 53, 53, 66, 72, 72, 87, 96, 96, 99, 100, 100, 107, 107, 109, 109, 116, 141, 173, 177], "frequencies_at_zone_boundary_cm-1": {"L": [-11, 22, 47, 47, 49, 61, 64, 68, 68, 74, 75, 79, 82, 83, 84, 89, 94, 99, 103, 105, 108, 111, 114, 114, 126, 155, 157], "A": [-6, -6, 15, 15, 18, 36, 43, 43, 65, 65, 68, 68, 71, 72, 72, 98, 100, 100, 108, 108, 111, 111, 114, 129, 141, 174, 178], "M": [9, 19, 35, 48, 52, 58, 60, 64, 74, 76, 77, 80, 80, 80, 86, 89, 94, 100, 103, 106, 109, 111, 113, 114, 123, 154, 157]}, "dispersion_cm-1": {"(ζ, 0, 0)": {"ζ = 0": [-55, -55, 0, 0, 0, 23, 23, 45, 53, 53, 66, 72, 72, 87, 96, 96, 99, 100, 100, 107, 107, 109, 109, 116, 141, 173, 177], "ζ = 1/4*": [29, 37, 39, 41, 53, 58, 59, 67, 68, 71, 76, 77, 83, 87, 90, 95, 98, 98, 99, 102, 103, 107, 114, 116, 121, 147, 152], "ζ = 1/2": [9, 19, 35, 48, 52, 58, 60, 64, 74, 76, 77, 80, 80, 80, 86, 89, 94, 100, 103, 106, 109, 111, 113, 114, 123, 154, 157]}, "(ζ, ζ, 0)": {"ζ = 0": [-55, -55, 0, 0, 0, 23, 23, 45, 53, 53, 66, 72, 72, 87, 96, 96, 99, 100, 100, 107, 107, 109, 109, 116, 141, 173, 177], "ζ = 1/3*": [52, 54, 54, 64, 64, 64, 71, 76, 76, 80, 88, 88, 89, 93, 93, 98, 98, 99, 102, 107, 107, 107, 111, 115, 115, 118, 118], "ζ = 1/2": [9, 19, 35, 48, 52, 58, 60, 64, 74, 76, 77, 80, 80, 80, 86, 89, 94, 100, 103, 106, 109, 111, 113, 114, 123, 154, 157]}, "(0, 0, ζ)": {"ζ = 0": [-55, -55, 0, 0, 0, 23, 23, 45, 53, 53, 66, 72, 72, 87, 96, 96, 99, 100, 100, 107, 107, 109, 109, 116, 141, 173, 177], "ζ = 1/4*": [-35, -35, 12, 14, 14, 21, 21, 41, 55, 55, 70, 71, 71, 89, 89, 96, 100, 100, 107, 107, 108, 110, 110, 116, 143, 173, 179], "ζ = 1/2": [-6, -6, 15, 15, 18, 36, 43, 43, 65, 65, 68, 68, 71, 72, 72, 98, 100, 100, 108, 108, 111, 111, 114, 129, 141, 174, 178]}}, "density_of_states": {"bin_width_cm-1": 10, "percent_of_modes": [0, 1, 2, 4, 6, 8, 11, 10, 12, 13, 15, 9, 3, 2, 3, 2, 1, 0], "percent_imaginary": 0.4}, "mean_frequency_cm-1": null, "zero_point_energy_meV_per_atom": null, "vibrational_entropy_J_per_K_mol_atoms": null, "isochoric_heat_capacity_J_per_K_mol_atoms": null}, "structure": {"cell": {"a": 4.239, "c": 17.031}, "sites": [["Sn", "2d", "1/3", "2/3", 0.1148], ["As", "2c", 0, 0, 0.3325], ["Te", "1a", 0, 0, 0], ["Te", "2d", "1/3", "2/3", 0.419], ["Te", "2d", "1/3", "2/3", 0.7739]], "relaxed_in": "r²SCAN+rVV10", "starting_structure": "a calculated one, made by putting other elements into a structure from the Materials Project or the Crystallography Open Database and relaxing it with the learned potential PET-OMat"}, "ground_state": {"method": "r²SCAN+rVV10", "program": "our DFT code", "energy_above_hull_meV_per_atom": 34, "magnetic_order": "none"}, "notes_on_the_results": {"notes": ["With so small a gap the electrons are smeared by 0.15 eV, as a metal's are, which can put some of them across it.", "There are imaginary modes at 3 of the 4 wavevectors that were calculated. The lowest calculated mode is 55i cm⁻¹ at Γ. It has 62% of its kinetic energy on As and 31% on Te, and moves the atoms mostly perpendicular to c. As moves furthest. So the crystal would distort at 0 K, unless zero-point motion prevents it. Heat can make such a structure stable, which harmonic phonons can't show.", "The sums over the modes don't count as values, since they need every mode to be real. With every imaginary mode, which is 0.4% of all, taken as a real one of the same size, the sums over the zone give a mean frequency of 86 cm⁻¹, a zero-point energy of 16.0 meV per atom, and at 298 K an entropy of 49.0 and a heat capacity of 24.5 J/(K·mol of atoms).", "The remaining notes are on the crystal's structure and ground state.", "In r²SCAN+rVV10, a gap as narrow as this crystal's is often half the real one, or less."]}, "run_times": {"this_property": ["Our DFT code, r²SCAN+rVV10 single point (9 atoms, 288 k-points): 21 s on 4 vCPUs (Intel Xeon).", "Our DFT code, r²SCAN+rVV10 single point, 36 runs: from 22 s (9 atoms, 288 k-points) to 1.9 min (18 atoms, 144 k-points) on 16 vCPUs, summing to 35 min.", "phonopy, phonon spectrum and thermal properties from given force constants (9 atoms): 3 s on 4 vCPUs (AMD EPYC).", "phonopy, phonon density of states from given force constants (9 atoms): 2 s on 4 vCPUs (AMD EPYC).", "phonopy, phonon dispersion from given force constants (9 atoms): 2 s on 4 vCPUs (AMD EPYC).", "Together these used 9.4 vCPU-hours."]}}